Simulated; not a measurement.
{"formula": "BaCa2MgSi2O8", "space_group": "P-3", "property": "core-level binding energy in X-ray photoemission", "of": {"line": "Si 2p3/2"}, "method": {"name": "HSE06 without the valence electrons' spin–orbit coupling, with a core electron taken out of one atom in a supercell of 42 atoms, and the valence electrons relaxed (ΔSCF)", "program": "dft", "known_error": "In our tests without moments, this calculation in HSE06 missed 25 measured lines of B to Ti by 0.45 eV on average, mostly on the low side."}, "notes": ["The hole leaves the supercell charged. The DFT code adds 0.82 eV for its periodic images, with the electrons' permittivity of 3.1 to 3.2 that it gives in r²SCAN.", "Counted from the valence band's top, an energy tells as much of that top as of the atom's charge, and a spectrum that is counted from the Fermi level would lie higher.", "The energies are the calculation's own, with no measured line to set their scale. In the supercell, the DFT code's search for a lower state of the electrons was off. Satellites, vibrations and surfaces are left out.", "The remaining notes are on the crystal's structure and ground state.", "The gap in r²SCAN is typically 20 to 30% too narrow, by our tests."], "caution": "The crystal's structure or ground state is in some doubt; see the notes after the results.", "values": {"binding_energy_from_the_valence_band_top_eV": 98.06, "counted_from": "the valence band's top"}, "structure": {"cell": {"a": 5.425, "c": 6.8}, "sites": [["Ba", "1a", 0, 0, 0], ["Ca", "2d", "1/3", "2/3", 0.3407], ["Mg", "1b", 0, 0, 0.5], ["Si", "2d", "1/3", "2/3", 0.7727], ["O", "2d", "1/3", "2/3", 0.0085], ["O", "6g", 0.1163, 0.3544, 0.6752]], "relaxed_in": "r²SCAN", "starting_structure": "a measured one from the Crystallography Open Database"}, "ground_state": {"method": "r²SCAN", "program": "dft", "energy_above_hull_meV_per_atom": 0, "magnetic_order": "none"}, "notes_on_the_results": {"notes": ["The same calculation in plain r²SCAN gives 100.56 eV. Part of that difference is the core's own, and alike in all of the element's crystals.", "The remaining notes are on the crystal's structure and ground state.", "Learned potentials relaxed some other structures of this formula and put them higher, and DFT didn't calculate them, so one may still be lower."]}, "run_times": {"this_property": ["HSE06 single point (14 atoms, 3×3×3 k-mesh): 10 s on 16 vCPUs (AMD EPYC).", "r²SCAN DFPT permittivity and Born charges with their ground state (14 atoms, 72 k-points, further k-points of its own for the field's response): 9 s on 16 vCPUs (AMD EPYC).", "pydefect, image-charge correction: 2 s on 4 vCPUs (AMD EPYC).", "HSE06 ΔSCF core-level binding energy from a ground state and a spin-polarised core-hole run (42 atoms, 9 k-points): 4.1 min on 16 vCPUs (AMD EPYC).", "r²SCAN single point (14 atoms, 3×3×3 k-mesh): 6 s on 4 vCPUs (AMD EPYC).", "r²SCAN ΔSCF core-level binding energy from a ground state and a spin-polarised core-hole run (42 atoms, 9 k-points): 27 s on 16 vCPUs (AMD EPYC).", "Together these used 78 vCPU-minutes."]}}